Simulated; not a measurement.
{"step": "SiH2* → SiH* + H*", "face": "Mo₅Si₃(110)", "about": "Part of a network of reactions for the thermal atomic layer deposition of Mo5Si3 on itself. The slab was cut from the crystal at rev-vdW-DF2's lattice (a = 9.661, c = 4.905 Å), and is 6.8 Å thick, with its lowest 39% of atoms held and Si outermost. In rev-vdW-DF2 it had the lowest surface energy of 18 endings of 3 low-index faces that aren't polar, each in its smallest cell, at chemical potentials midway between those of the film's equilibria with its two neighbouring solids. In rev-vdW-DF2's tests of this slab with Cl, CO and an adatom, a finer k-mesh than the energies' moved an energy of adsorption by up to 0.01 eV (0.7%), a wider cell (where the site was the same) by 0.010 eV (0.5%), and more held layers by 0.11 eV (5.8%), where the percentages are of those energies' mean size.", "method": "Plane-wave PAW DFT in our DFT code. rev-vdW-DF2 made the structures and vibrations, from starts that learned potentials proposed, and r²SCAN+rVV10, optB88-vdW and RPBE are single points on those structures. optB88-vdW is close kin to rev-vdW-DF2, so their agreement shows little, and RPBE has no dispersion, so it binds large fragments too weakly. A star marks what is adsorbed. Each fragment is alone in its cell on a clean face, where a film that grows is crowded and rough. Energies are electronic, with no zero-point energy unless they say so. The slab is Mo30Si24, with its lowest 21 atoms held, in a cell of 1.01 nm² by 22.5 Å, with a dipole correction. Its k-mesh is 2×2 shifted for structures and 3×3 for energies, which are extrapolated from a Gaussian smearing of 0.2 eV. Each energy had a search for lower electronic states. rev-vdW-DF2's also tested for a magnet, and the other methods have spin only where it found one. Wavenumbers are with the slab held still, so by the reduced mass the stretch of a bond to one of its atoms is too low, by up to about half where that atom is much the lighter. Reactants and products are each at their lowest found, and apart, from runs that aren't among those timed here. Atoms count as bonded within 1.22 times the sum of their covalent radii plus 0.1 Å, and hollows of different stacking aren't told apart.", "search": "The learned potential PET-MAD began 18 scans and 40 guesses with the bonds half made, and refined the lowest, which it also tried at 24 other places. Another learned potential climbed from 32 copies of the lowest tops. DFT tried 1 of the lowest paths, and a lower one may exist. Moves between sites and conformers are taken to be faster than the step. One calculator jumped between all these structures, which is the likely cause of any warning on its trajectory's energy.", "known_errors": ["Against 15 barriers of small molecules on Ru, Rh, Ir and NiAl, derived from measurements (three are those of functionals that match molecular beams, one of them RPBE), the mean absolute error was 0.41 eV (46% of the mean size) in rev-vdW-DF2, 0.50 (55%) in r²SCAN+rVV10, 0.35 (39%) in optB88-vdW and 0.16 (18%) in RPBE. On average rev-vdW-DF2 put the 7 from the gas 0.56 eV (77%) too low, the 5 splittings on the surface 0.29 eV (31%) too low and the 3 recombinations 0.28 eV (22%) too high. In rev-vdW-DF2, 29 differences between them of over 0.2 eV (0.87 on average) were 58% off, and 86% had the right sign. So rev-vdW-DF2 missed our pass mark (0.2 eV and 25%, with differences under 50% off and 85% right in sign). RPBE met it. Trends between faces are barely tested. No measured case had a halogen, a precursor or a large ligand, or was on Mo or a silicide.", "A random 162 steps were searched again on PET-MAD alone, about three times as hard and from another seed. In rev-vdW-DF2 its top was over 0.1 eV lower (about 14% of a typical barrier) in 24, and that much higher in 11. Only 10 of the lower ones were converged saddles that lead to the products, and those were at most 0.5 eV lower.", "As a test of the program alone, VASP made r²SCAN+rVV10 single points on the same structures for 1099 steps of smaller fragments without spin. Its barriers differed from our DFT code's by a mean 0.004 eV (0.6% of their mean size), and by at most 0.03."], "outcome": "The top is a saddle that was converged on DFT's forces, with a negative curvature along its mode. DFT relaxations from its two sides gave the structures before and after it. Those could stop at 0.05 eV/Å, so either may be a shelf and no true minimum.", "top_above_the_reactants_eV": {"rev-vdW-DF2": 0.32, "r²SCAN+rVV10": 0.19, "optB88-vdW": 0.39, "RPBE": 0.24, "range": "0.20 eV, 70% of their mean size (0.20 eV without RPBE)"}, "reaction_energy_eV": {"rev-vdW-DF2": -0.3, "r²SCAN+rVV10": -0.38, "optB88-vdW": -0.24, "RPBE": -0.25, "range": "0.14 eV, 48% of their mean size (0.14 eV without RPBE)", "signs": "agree"}, "rates": {"about": "By transition-state theory, at kT/h over the highest in free energy of the top and the two sides, with no tunnelling, diffusion or count of equivalent paths. Where two fragments meet, a constant is per site, and is to be multiplied by both coverages. The adsorbate's atoms vibrate harmonically on a rigid slab, with imaginary modes and those under 50 cm⁻¹ raised to that, which understates the entropy of what is loosely bound.", "°C": [200, 300, 400], "forward": {"rev-vdW-DF2_zero_point_change_to_the_top_eV": -0.06, "rev-vdW-DF2_prefactor_over_the_top_at_300_°C_per_s": "2.2e+12", "log10_rate_constant_per_s": {"rev-vdW-DF2": [9.5, 10.0, 10.4], "r²SCAN+rVV10": [10.9, 11.2, 11.4], "optB88-vdW": [8.8, 9.4, 9.9], "RPBE": [10.3, 10.7, 10.9], "range": [2.1, 1.8, 1.5], "range_without_RPBE": [2.1, 1.8, 1.5]}}, "backward": {"rev-vdW-DF2_zero_point_change_to_the_top_eV": -0.03, "rev-vdW-DF2_prefactor_over_the_top_at_300_°C_per_s": "5.3e+12", "log10_rate_constant_per_s": {"rev-vdW-DF2": [6.4, 7.5, 8.3], "r²SCAN+rVV10": [7.0, 8.0, 8.8], "optB88-vdW": [6.3, 7.5, 8.3], "RPBE": [7.7, 8.7, 9.3], "range": [1.4, 1.2, 1.0], "range_without_RPBE": [0.7, 0.5, 0.5]}}}, "in_rev-vdW-DF2": {"apart": {"SiH2*": "Si to 2 Mo", "H*": "H to 2 Mo", "SiH*": "Si to 2 Mo and 1 Si"}, "along_the_path": {"before": {"eV_against_the_top_on_the_structures_mesh": 0.0, "parting_Si1–H2_Å": 1.75, "bonded": "Si to 1 Mo and 2 Si; H to 1 Mo"}, "top": {"eV_against_the_top_on_the_structures_mesh": 0.0, "parting_Si1–H2_Å": 1.88, "bonded": "Si to 1 Mo and 2 Si; H to 1 Mo"}, "after": {"eV_against_the_top_on_the_structures_mesh": -0.15, "parting_Si1–H2_Å": 2.56, "bonded": "Si to 1 Mo and 2 Si; H to 2 Mo"}}, "at_the_top": {"bonds_to_the_slab_Å": {"Si1–Si(s)": [2.28, 2.28], "Si1–Mo(s)": [2.54], "H2–Mo(s)": [1.81]}, "own_bonds_Å": {"Si1–H2": 1.88, "Si1–H3": 1.49}, "bader_charge_e": -0.22, "bader_charges_e": {"Si1": 0.76, "H2": -0.38, "H3": -0.6}, "work_function_eV": {"clean": 4.92, "with_it": 4.55}, "d_band_centre_of_the_bonded_atoms_when_clean_eV": -0.32, "largest_move_of_a_slab_atom_Å": 0.18, "wavenumbers_cm-1": "242i 249 263 389 465 519 560 1582 2151", "structure_Å": "Si1 0.00 0.00 1.43; H2 1.18 1.27 0.71; H3 0.31 0.33 2.85; Mo(s) 0.66 0.71 -0.92; Si(s) 0.11 -1.83 0.08; Si(s) -1.84 -0.03 0.08"}}, "run_times": ["a search for a fragment's poses with the learned potential PET-MAD (57 atoms): 108 s on 16 vCPUs (Intel Xeon).", "a search for a step's saddles with the learned potential PET-MAD (57 atoms): 329 s on 16 vCPUs (Intel Xeon).", "rev-vdW-DF2 search for a saddle and its ends in our DFT code, with the learned potential PET-MAD choosing the steps (57 atoms): 178 s on 16 vCPUs (AMD EPYC).", "rev-vdW-DF2 relaxation of a slab in our DFT code (54 atoms): 20 s on 16 vCPUs (AMD EPYC).", "rev-vdW-DF2 single point on a slab in our DFT code, with a search for lower electronic states, 3 runs (54 to 57 atoms): 14 to 130 s each on 16 vCPUs (AMD EPYC, Intel Xeon).", "r²SCAN+rVV10 single point on a slab in our DFT code, with a search for lower electronic states, 2 runs (54 to 57 atoms): 100 to 105 s each on 16 vCPUs (Intel Xeon).", "optB88-vdW single point on a slab in our DFT code, with a search for lower electronic states, 2 runs (54 to 57 atoms): 19 to 71 s each on 16 vCPUs (AMD EPYC, Intel Xeon).", "RPBE single point on a slab in our DFT code, with a search for lower electronic states, 2 runs (54 to 57 atoms): 16 to 31 s each on 16 vCPUs (AMD EPYC).", "searches for saddles and their ends with a learned potential, and not DFT (57 atoms): 19 s on one shared H100.", "rev-vdW-DF2 force constants of an adsorbate by finite differences in our DFT code (57 atoms): 138 s on 16 vCPUs (AMD EPYC)."]}